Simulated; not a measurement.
{"formula": "Na2AlRh2O6", "space_group": "C2/m", "property": "a calculation that gave no result", "of": {"calculation": "a fit to the energies of spin orders", "settings": {"transition": "Néel"}}, "method": {"name": "a fit to the energies of spin orders, for the crystal as relaxed in r²SCAN", "program": "The DFT code for the ground state"}, "notes": ["The remaining notes are on the crystal's structure and ground state.", "r²SCAN can choose the wrong magnetic order, or give one to a crystal that really has none."], "caution": "Some of these results are doubtful; see the notes after them.", "structure": {"cell": {"a": 5.252, "b": 8.632, "c": 5.66, "beta": 107.31}, "sites": [["Na", "4g", 0, 0.1774, 0], ["Al", "2c", 0, 0, 0.5], ["Rh", "4h", 0, 0.3413, 0.5], ["O", "4i", 0.2361, 0, 0.2997], ["O", "8j", 0.219, 0.1632, 0.6855]], "relaxed_in": "r²SCAN", "starting_structure": "a calculated one from the Alexandria database"}, "ground_state": {"method": "r²SCAN", "program": "dft", "energy_above_hull_meV_per_atom": 24, "magnetic_order": "antiferromagnetic", "kind_of_order_is_decided_in_this_method": false}, "notes_on_the_results": {"notes": ["Those differ slightly, which adds to the error of any difference between the runs, and can by itself fail a check.", "The calculation in r²SCAN gave no ordering temperature. The couplings were to be fitted to the energies of collinear orders. 16 runs were made, in cells of up to 22 atoms, of which 5 are left out, for moments that changed their sizes or directions. The k-meshes have 80 to 180 points. That leaves too few to fix the couplings, so there are no values. Spins that turn over or change size with their order don't follow a Heisenberg model.", "The remaining notes are on the crystal's structure and ground state.", "The magnetic order is undecided, since the lowest states are too close to rank with confidence.", "The gap depends on the order: in r²SCAN and on the same k-points, another state, with a net moment of 1.0 μB per formula unit, has a gap that is 0.24 eV narrower.", "Without a U, the gap in r²SCAN of a compound with moments on an open d shell can be several times too narrow.", "The ground state leaves out spin–orbit coupling, which is strong on Rh, and can change or remove the moments, and with them the order and any gap."]}, "run_times": {"this_calculation": ["r²SCAN single point, 18 runs (22 atoms, spin-polarised): from 4 s (90 k-points) to 27 s (80 k-points) on 16 vCPUs, summing to 3.8 min.", "r²SCAN single point (11 atoms, 180 k-points, spin-polarised): 25 s on 4 vCPUs (Intel Xeon).", "r²SCAN single point, 2 runs (11 atoms, 180 k-points, spin-polarised): 1.8 to 2.1 min each on 4 vCPUs (Intel Xeon).", "Together these used 77 vCPU-minutes."]}}